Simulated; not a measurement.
{"material": "amorphous Ti₀.₉Zr₀.₁O₂ on GaP", "family": "amorphous insulators on silicon, germanium and other cubic channels", "design": {"channel": "GaP", "host": "Ti", "guest": "Zr", "share": 0.1, "nitrogen": 0}, "what": "one periodic stack of amorphous Ti₀.₉Zr₀.₁O₂ and GaP(001), with two interfaces", "formula": "Ga48Ti36Zr4O92P40", "method": "A stack is periodic, with two abrupt interfaces on GaP(001), and has no native oxide, interlayer, hydrogen or fixed charge. Both of the channel's faces end in Ga. The insulator has just enough extra anions to take the electrons of the faces' cut bonds. The insulator was melted and quenched between the faces by the learned potential PET-MAD, with every mass set to 25 u, under restraints that keep the channel whole, its back bonds free of anions, the anions apart and the film unpolarised. Then r²SCAN relaxed it for up to about eight steps at one k-point, with the channel's inner planes held, and lined up the two sides by the potentials at their atoms. The insulator's edges are medians over 6 cells of the glass alone, which PET-MAD quenched and r²SCAN relaxed. They are from PBE0 with 1/ε∞ of exact exchange, in one snapshot of PET-MAD's zero-point and 300 K vibrations. The channel's edges are HSE06's at r²SCAN's lattice, with the valence edge raised as spin–orbit coupling raises r²SCAN's. The code is our DFT code, but for the channel's lattice and spin–orbit shift and the glass's ε∞, which are VASP's.", "check_against_measurements": {"summary": "This method failed its check, against internal photoemission from one group on 12 channels and photoemission from seven groups on silicon. Between channels, a change in the insulator's conduction edge over the channel's valence edge was 0.68 eV off (root mean square), where 0.5 was allowed and predicting no change gives 0.70. A change of insulator was 0.69 eV off for electrons, against 0.64, and 0.87 for holes, against 0.92. Without silica, both were about twice as far off as predicting no change. Against internal photoemission, the conduction edges of insulators other than silica lay 0.5 eV too low on silicon, on average, and 0.5 eV too high on germanium. Barriers for holes were 0.7 eV too high on average, and Al₂O₃'s and HfO₂'s on silicon 0.9 to 2.3 eV too high. Nine of the alloy channels weren't compared, SiGe among them. The channel's gap, which the barrier for electrons subtracts, is unchecked, as are the density, the permittivity and the bonds.", "properties": {}}, "caveats": ["The potential feels no long-range field, and it sets where the ions near the interface end up, and so the interface's dipole. Melting eight pairs again in r²SCAN moved their mean barriers by up to 0.7 eV, and the standard errors leave that out.", "A stack has a gap if r²SCAN gives it over 0.3 eV at its one k-point. The others are averaged in, and the mean is unsound if they are the majority.", "By our own rule, a cell is partly crystallised if its cations' strongest Bragg peak is over half a perfect crystal's. Glassy ones have 0.15 to 0.4 of it, and some lie between.", "The hybrid's gaps of these glasses can miss those of real films by about 2 eV either way. Silica's is 9.9 eV against a measured 8.9 (Afanas'ev and Stesmans, 2000)."], "this_stack": {"electron_barrier_ev": 0.272, "hole_barrier_ev": 2.327, "r2scan_gap_at_one_k_point_ev": 1.807}, "mean_of_all_stacks": {"electron_barrier_ev": 0.185, "hole_barrier_ev": 2.413, "percent_with_a_gap": 100.0}, "partly_crystallised": false, "strongest_bragg_peak_of_the_cations": 0.278, "mean_atom_of_the_channel_faces": {"bonds_to_insulator_anions": 2.0, "bonds_to_insulator_cations": 0.062, "bonds_along_the_face": 0.0, "share_with_under_four_bonds": 0.0}, "largest_force_left_ev_angstrom": 0.076, "quench_ps": 14.1, "structure_from_learned_potential": {"lattice_angstrom": [[10.9, 0.0, 0.0], [0.0, 10.9, 0.0], [0.0, 0.0, 30.663]], "sites_fractional": [["Ga", 0.0233, 0.0243, 0.4442], ["Ga", 0.2426, 0.2419, 0.4394], ["Ga", 0.9983, 0.5065, 0.442], ["Ga", 0.2369, 0.737, 0.4409], ["Ga", 0.5161, 0.0222, 0.4484], ["Ga", 0.7214, 0.2335, 0.4429], ["Ga", 0.4611, 0.4576, 0.4514], ["Ga", 0.7289, 0.7385, 0.4461], ["P", 0.1153, 0.3715, 0.3991], ["P", 0.3755, 0.1197, 0.3993], ["P", 0.1232, 0.8773, 0.4004], ["P", 0.3775, 0.6165, 0.404], ["P", 0.6077, 0.372, 0.4012], ["P", 0.872, 0.1234, 0.4022], ["P", 0.6201, 0.8769, 0.4026], ["P", 0.8626, 0.6227, 0.4009], ["Ga", 0.9935, 0.2461, 0.3553], ["Ga", 0.2506, 0.9986, 0.3552], ["Ga", 0.9947, 0.7476, 0.3565], ["Ga", 0.2479, 0.4991, 0.3565], ["Ga", 0.4946, 0.2468, 0.3548], ["Ga", 0.7492, 0.9959, 0.357], ["Ga", 0.4998, 0.7486, 0.3576], ["Ga", 0.7409, 0.4949, 0.3568], ["P", 0.125, 0.125, 0.311], ["P", 0.375, 0.375, 0.311], ["P", 0.125, 0.625, 0.311], ["P", 0.375, 0.875, 0.311], ["P", 0.625, 0.125, 0.311], ["P", 0.875, 0.375, 0.311], ["P", 0.625, 0.625, 0.311], ["P", 0.875, 0.875, 0.311], ["Ga", 0.0, 0.0, 0.2666], ["Ga", 0.25, 0.25, 0.2666], ["Ga", 0.0, 0.5, 0.2666], ["Ga", 0.25, 0.75, 0.2666], ["Ga", 0.5, 0.0, 0.2666], ["Ga", 0.75, 0.25, 0.2666], ["Ga", 0.5, 0.5, 0.2666], ["Ga", 0.75, 0.75, 0.2666], ["P", 0.125, 0.375, 0.2222], ["P", 0.375, 0.125, 0.2222], ["P", 0.125, 0.875, 0.2222], ["P", 0.375, 0.625, 0.2222], ["P", 0.625, 0.375, 0.2222], ["P", 0.875, 0.125, 0.2222], ["P", 0.625, 0.875, 0.2222], ["P", 0.875, 0.625, 0.2222], ["Ga", 0.0, 0.25, 0.1777], ["Ga", 0.25, 0.0, 0.1777], ["Ga", 0.0, 0.75, 0.1777], ["Ga", 0.25, 0.5, 0.1777], ["Ga", 0.5, 0.25, 0.1777], ["Ga", 0.75, 0.0, 0.1777], ["Ga", 0.5, 0.75, 0.1777], ["Ga", 0.75, 0.5, 0.1777], ["P", 0.125, 0.125, 0.1333], ["P", 0.375, 0.375, 0.1333], ["P", 0.125, 0.625, 0.1333], ["P", 0.375, 0.875, 0.1333], ["P", 0.625, 0.125, 0.1333], ["P", 0.875, 0.375, 0.1333], ["P", 0.625, 0.625, 0.1333], ["P", 0.875, 0.875, 0.1333], ["Ga", 0.006, 0.9968, 0.0891], ["Ga", 0.2583, 0.25, 0.0864], ["Ga", 0.0032, 0.4969, 0.0905], ["Ga", 0.2532, 0.7518, 0.0873], ["Ga", 0.5018, 0.9999, 0.0853], ["Ga", 0.7486, 0.2497, 0.0891], ["Ga", 0.498, 0.4984, 0.0873], ["Ga", 0.7479, 0.7563, 0.0884], ["P", 0.1364, 0.3892, 0.0434], ["P", 0.3842, 0.1292, 0.0383], ["P", 0.1376, 0.8829, 0.0422], ["P", 0.3762, 0.6267, 0.041], ["P", 0.6305, 0.3772, 0.0426], ["P", 0.8771, 0.1234, 0.0477], ["P", 0.636, 0.8846, 0.0391], ["P", 0.8861, 0.6312, 0.0502], ["Ga", 0.016, 0.2454, 0.0105], ["Ga", 0.2365, 0.0278, 0.9926], ["Ga", 0.0051, 0.7548, 0.0027], ["Ga", 0.225, 0.5409, 0.9937], ["Ga", 0.5129, 0.2608, 0.9926], ["Ga", 0.8109, 0.9749, 0.9951], ["Ga", 0.5208, 0.7399, 0.9998], ["Ga", 0.7492, 0.5279, 0.0079], ["O", 0.6853, 0.6618, 0.7284], ["O", 0.4422, 0.1925, 0.6837], ["O", 0.6751, 0.098, 0.845], ["Ti", 0.7275, 0.949, 0.6264], ["O", 0.3671, 0.8529, 0.6], ["Ti", 0.5731, 0.1624, 0.8925], ["O", 0.4809, 0.1271, 0.7894], ["O", 0.2433, 0.6574, 0.8594], ["O", 0.5125, 0.4702, 0.6838], ["O", 0.5233, 0.5633, 0.9052], ["Ti", 0.3051, 0.8294, 0.8219], ["O", 0.8749, 0.4512, 0.724], ["O", 0.5233, 0.5801, 0.6005], ["O", 0.5837, 0.0337, 0.6306], ["O", 0.2604, 0.1898, 0.8281], ["O", 0.1414, 0.1305, 0.4684], ["O", 0.4749, 0.4779, 0.5138], ["Zr", 0.3852, 0.0594, 0.7338], ["O", 0.9689, 0.2511, 0.7247], ["Ti", 0.1109, 0.629, 0.5195], ["Zr", 0.2268, 0.9522, 0.6276], ["O", 0.3564, 0.8882, 0.7691], ["Ti", 0.986, 0.1421, 0.9265], ["Ti", 0.0194, 0.8226, 0.7609], ["O", 0.0194, 0.7392, 0.5476], ["O", 0.1791, 0.2498, 0.9112], ["O", 0.5702, 0.3088, 0.8453], ["O", 0.9184, 0.7891, 0.8108], ["Ti", 0.6334, 0.8285, 0.7182], ["Ti", 0.0568, 0.1278, 0.7519], ["O", 0.7971, 0.3567, 0.4747], ["O", 0.6202, 0.132, 0.4719], ["O", 0.545, 0.9983, 0.907], ["O", 0.6205, 0.6367, 0.4748], ["O", 0.0147, 0.5045, 0.8909], ["Ti", 0.4046, 0.2806, 0.8213], ["O", 0.8172, 0.5065, 0.9528], ["O", 0.2438, 0.5097, 0.9338], ["O", 0.0868, 0.8418, 0.6428], ["O", 0.6188, 0.3113, 0.6204], ["O", 0.7251, 0.7221, 0.8833], ["Ti", 0.8958, 0.4042, 0.9114], ["O", 0.8303, 0.9284, 0.5781], ["O", 0.9584, 0.3048, 0.9569], ["O", 0.3355, 0.3495, 0.4723], ["O", 0.8829, 0.8367, 0.9771], ["O", 0.3881, 0.3462, 0.9671], ["Ti", 0.3046, 0.2682, 0.655], ["Ti", 0.1312, 0.0958, 0.5333], ["O", 0.2102, 0.5277, 0.5495], ["O", 0.6567, 0.4078, 0.7614], ["Zr", 0.4952, 0.5013, 0.7481], ["O", 0.0315, 0.0972, 0.5816], ["O", 0.0394, 0.7702, 0.8951], ["Ti", 0.4989, 0.7473, 0.6154], ["O", 0.7013, 0.2401, 0.7032], ["O", 0.7942, 0.1156, 0.6356], ["O", 0.0866, 0.0349, 0.8891], ["Ti", 0.024, 0.3903, 0.685], ["O", 0.5016, 0.7736, 0.6807], ["O", 0.4392, 0.7693, 0.8565], ["Ti", 0.016, 0.895, 0.8578], ["Ti", 0.4224, 0.5877, 0.8599], ["O", 0.1308, 0.866, 0.8125], ["Ti", 0.2439, 0.115, 0.8801], ["O", 0.7487, 0.8748, 0.6813], ["O", 0.7479, 0.4574, 0.8815], ["O", 0.2055, 0.2432, 0.5391], ["O", 0.4377, 0.7912, 0.9518], ["O", 0.8121, 0.3191, 0.8093], ["O", 0.7242, 0.5242, 0.5483], ["Ti", 0.3602, 0.8553, 0.533], ["O", 0.007, 0.1452, 0.807], ["O", 0.9998, 0.9846, 0.5032], ["O", 0.0185, 0.5578, 0.6678], ["Ti", 0.6123, 0.1834, 0.6571], ["Zr", 0.3175, 0.3844, 0.5434], ["Ti", 0.6851, 0.5935, 0.917], ["Ti", 0.6079, 0.474, 0.6368], ["O", 0.8988, 0.2405, 0.8828], ["O", 0.9747, 0.3169, 0.6369], ["O", 0.0015, 0.9716, 0.7393], ["O", 0.3142, 0.9586, 0.8576], ["O", 0.1163, 0.6246, 0.4576], ["O", 0.5685, 0.9908, 0.729], ["O", 0.6118, 0.2202, 0.945], ["Ti", 0.7578, 0.7438, 0.8237], ["O", 0.6423, 0.8057, 0.6068], ["O", 0.3938, 0.6549, 0.7511], ["O", 0.3497, 0.4216, 0.8606], ["O", 0.2336, 0.9782, 0.5544], ["O", 0.1613, 0.7604, 0.7333], ["O", 0.4863, 0.742, 0.5447], ["Ti", 0.4185, 0.8979, 0.9089], ["O", 0.2499, 0.7555, 0.5026], ["O", 0.1881, 0.3612, 0.6845], ["O", 0.3918, 0.3659, 0.7715], ["O", 0.8132, 0.8071, 0.4914], ["Ti", 0.9094, 0.8641, 0.5326], ["O", 0.8766, 0.9869, 0.8547], ["Ti", 0.824, 0.6002, 0.7026], ["O", 0.8568, 0.0686, 0.9465], ["Ti", 0.097, 0.7064, 0.6775], ["O", 0.5256, 0.5449, 0.8164], ["O", 0.6415, 0.6345, 0.9775], ["O", 0.2275, 0.1331, 0.6376], ["Ti", 0.838, 0.4201, 0.5251], ["O", 0.1084, 0.6539, 0.9698], ["O", 0.2638, 0.6813, 0.6677], ["Ti", 0.1259, 0.6258, 0.9032], ["Ti", 0.3085, 0.3558, 0.9162], ["O", 0.3562, 0.3428, 0.6054], ["O", 0.9389, 0.7274, 0.7177], ["O", 0.4052, 0.2014, 0.8906], ["Ti", 0.8528, 0.144, 0.8324], ["O", 0.6695, 0.861, 0.7865], ["O", 0.2188, 0.1334, 0.74], ["O", 0.0945, 0.1182, 0.9795], ["O", 0.7745, 0.1191, 0.7717], ["Ti", 0.5808, 0.6017, 0.5301], ["Ti", 0.9107, 0.1952, 0.6036], ["Ti", 0.7937, 0.3012, 0.7461], ["O", 0.3158, 0.9351, 0.6863], ["O", 0.7587, 0.5911, 0.8095], ["Ti", 0.6845, 0.4275, 0.8232], ["O", 0.7505, 0.5503, 0.6522], ["Ti", 0.6353, 0.0394, 0.7874], ["Ti", 0.3364, 0.7664, 0.7125], ["O", 0.4278, 0.9453, 0.4922], ["O", 0.9811, 0.5031, 0.5048], ["O", 0.3005, 0.0027, 0.9375], ["O", 0.8568, 0.2848, 0.5584]]}, "structure_after_r2scan": {"lattice_angstrom": [[10.9, 0.0, 0.0], [0.0, 10.9, 0.0], [0.0, 0.0, 30.663]], "sites_fractional": [["Ga", 0.0228, 0.0248, 0.4446], ["Ga", 0.2416, 0.2428, 0.4401], ["Ga", 0.9979, 0.5071, 0.4422], ["Ga", 0.2356, 0.7382, 0.4412], ["Ga", 0.516, 0.0223, 0.4486], ["Ga", 0.7206, 0.2339, 0.4428], ["Ga", 0.4584, 0.4581, 0.4512], ["Ga", 0.729, 0.7394, 0.4455], ["P", 0.1147, 0.3721, 0.3995], ["P", 0.375, 0.1205, 0.3999], ["P", 0.1227, 0.8784, 0.4005], ["P", 0.3764, 0.6173, 0.4042], ["P", 0.6065, 0.3727, 0.4013], ["P", 0.8719, 0.1242, 0.4025], ["P", 0.6194, 0.8776, 0.4025], ["P", 0.8624, 0.6229, 0.4008], ["Ga", 0.9938, 0.246, 0.3552], ["Ga", 0.2506, 0.999, 0.3552], ["Ga", 0.9951, 0.7476, 0.3565], ["Ga", 0.2476, 0.4992, 0.3567], ["Ga", 0.4945, 0.2465, 0.3549], ["Ga", 0.7491, 0.9965, 0.3569], ["Ga", 0.4996, 0.7481, 0.3574], ["Ga", 0.7409, 0.4947, 0.3567], ["P", 0.125, 0.125, 0.311], ["P", 0.375, 0.375, 0.311], ["P", 0.125, 0.625, 0.311], ["P", 0.375, 0.875, 0.311], ["P", 0.625, 0.125, 0.311], ["P", 0.875, 0.375, 0.311], ["P", 0.625, 0.625, 0.311], ["P", 0.875, 0.875, 0.311], ["Ga", 0.0, 0.0, 0.2666], ["Ga", 0.25, 0.25, 0.2666], ["Ga", 0.0, 0.5, 0.2666], ["Ga", 0.25, 0.75, 0.2666], ["Ga", 0.5, 0.0, 0.2666], ["Ga", 0.75, 0.25, 0.2666], ["Ga", 0.5, 0.5, 0.2666], ["Ga", 0.75, 0.75, 0.2666], ["P", 0.125, 0.375, 0.2222], ["P", 0.375, 0.125, 0.2222], ["P", 0.125, 0.875, 0.2222], ["P", 0.375, 0.625, 0.2222], ["P", 0.625, 0.375, 0.2222], ["P", 0.875, 0.125, 0.2222], ["P", 0.625, 0.875, 0.2222], ["P", 0.875, 0.625, 0.2222], ["Ga", 0.0, 0.25, 0.1777], ["Ga", 0.25, 0.0, 0.1777], ["Ga", 0.0, 0.75, 0.1777], ["Ga", 0.25, 0.5, 0.1777], ["Ga", 0.5, 0.25, 0.1777], ["Ga", 0.75, 0.0, 0.1777], ["Ga", 0.5, 0.75, 0.1777], ["Ga", 0.75, 0.5, 0.1777], ["P", 0.125, 0.125, 0.1333], ["P", 0.375, 0.375, 0.1333], ["P", 0.125, 0.625, 0.1333], ["P", 0.375, 0.875, 0.1333], ["P", 0.625, 0.125, 0.1333], ["P", 0.875, 0.375, 0.1333], ["P", 0.625, 0.625, 0.1333], ["P", 0.875, 0.875, 0.1333], ["Ga", 0.0062, 0.996, 0.089], ["Ga", 0.2588, 0.249, 0.0864], ["Ga", 0.0046, 0.4955, 0.0906], ["Ga", 0.2537, 0.7506, 0.0873], ["Ga", 0.5025, 0.9982, 0.0856], ["Ga", 0.7491, 0.2488, 0.0892], ["Ga", 0.4989, 0.4973, 0.0874], ["Ga", 0.749, 0.7546, 0.0884], ["P", 0.137, 0.3872, 0.0429], ["P", 0.3837, 0.126, 0.0382], ["P", 0.1371, 0.8804, 0.0417], ["P", 0.3768, 0.6245, 0.0409], ["P", 0.6308, 0.3755, 0.0425], ["P", 0.8756, 0.1208, 0.0474], ["P", 0.6363, 0.8824, 0.0389], ["P", 0.8874, 0.6291, 0.0499], ["Ga", 0.0158, 0.2417, 0.0107], ["Ga", 0.2357, 0.0243, 0.9924], ["Ga", 0.0049, 0.7516, 0.002], ["Ga", 0.2267, 0.5375, 0.9936], ["Ga", 0.5129, 0.2565, 0.9934], ["Ga", 0.8096, 0.9707, 0.9953], ["Ga", 0.5214, 0.7368, 0.9995], ["Ga", 0.7492, 0.5264, 0.0078], ["O", 0.6932, 0.6625, 0.7272], ["O", 0.4407, 0.1892, 0.6837], ["O", 0.6771, 0.0943, 0.8447], ["Ti", 0.7229, 0.9473, 0.6249], ["O", 0.3664, 0.8499, 0.6001], ["Ti", 0.5738, 0.1572, 0.8929], ["O", 0.4811, 0.1216, 0.7898], ["O", 0.2451, 0.6517, 0.8603], ["O", 0.5127, 0.4663, 0.6844], ["O", 0.5242, 0.5571, 0.9054], ["Ti", 0.307, 0.8234, 0.8217], ["O", 0.8726, 0.4465, 0.7235], ["O", 0.5203, 0.578, 0.6009], ["O", 0.5786, 0.031, 0.6299], ["O", 0.2618, 0.1815, 0.8292], ["O", 0.1408, 0.1308, 0.4689], ["O", 0.4738, 0.4786, 0.5138], ["Zr", 0.3861, 0.0561, 0.7335], ["O", 0.9685, 0.2481, 0.7255], ["Ti", 0.11, 0.6306, 0.5194], ["Zr", 0.2273, 0.9488, 0.6278], ["O", 0.358, 0.8837, 0.7691], ["Ti", 0.9845, 0.1364, 0.927], ["Ti", 0.0207, 0.8182, 0.7607], ["O", 0.0175, 0.7396, 0.5479], ["O", 0.1804, 0.2447, 0.9117], ["O", 0.5701, 0.3036, 0.8456], ["O", 0.9193, 0.7831, 0.8104], ["Ti", 0.6362, 0.8256, 0.7171], ["Ti", 0.0566, 0.1237, 0.7521], ["O", 0.7958, 0.3581, 0.4746], ["O", 0.6231, 0.1293, 0.4719], ["O", 0.5461, 0.9923, 0.9064], ["O", 0.619, 0.6387, 0.474], ["O", 0.0165, 0.4989, 0.8914], ["Ti", 0.404, 0.2722, 0.8219], ["O", 0.8165, 0.5018, 0.9527], ["O", 0.2469, 0.5063, 0.9337], ["O", 0.0869, 0.8381, 0.6431], ["O", 0.6155, 0.3098, 0.6194], ["O", 0.7265, 0.7177, 0.8831], ["Ti", 0.8966, 0.3994, 0.9116], ["O", 0.8274, 0.9318, 0.577], ["O", 0.9575, 0.2997, 0.9569], ["O", 0.3342, 0.3503, 0.473], ["O", 0.8816, 0.8327, 0.9768], ["O", 0.3896, 0.3425, 0.9673], ["Ti", 0.3036, 0.2648, 0.6551], ["Ti", 0.1306, 0.0971, 0.5336], ["O", 0.2092, 0.5286, 0.5493], ["O", 0.6558, 0.4034, 0.7616], ["Zr", 0.4922, 0.4924, 0.749], ["O", 0.0269, 0.0995, 0.5809], ["O", 0.0388, 0.7649, 0.895], ["Ti", 0.4982, 0.7448, 0.6152], ["O", 0.6988, 0.2368, 0.7027], ["O", 0.7873, 0.1157, 0.6344], ["O", 0.0856, 0.0296, 0.8893], ["Ti", 0.0236, 0.3847, 0.6856], ["O", 0.5038, 0.771, 0.6802], ["O", 0.4409, 0.7639, 0.856], ["Ti", 0.0166, 0.8891, 0.8576], ["Ti", 0.4213, 0.5816, 0.8607], ["O", 0.1315, 0.8581, 0.8125], ["Ti", 0.2436, 0.108, 0.8819], ["O", 0.7493, 0.8759, 0.6798], ["O", 0.7497, 0.4532, 0.8811], ["O", 0.2052, 0.2443, 0.5395], ["O", 0.4357, 0.7865, 0.9515], ["O", 0.8108, 0.3151, 0.8092], ["O", 0.7233, 0.5272, 0.5477], ["Ti", 0.3587, 0.8563, 0.5332], ["O", 0.0083, 0.14, 0.807], ["O", 0.9996, 0.9847, 0.5035], ["O", 0.0167, 0.5534, 0.6685], ["Ti", 0.6119, 0.1814, 0.6558], ["Zr", 0.3172, 0.3857, 0.5439], ["Ti", 0.6861, 0.5892, 0.917], ["Ti", 0.6055, 0.4718, 0.6369], ["O", 0.8999, 0.2359, 0.8826], ["O", 0.973, 0.3117, 0.6377], ["O", 0.0016, 0.9675, 0.7394], ["O", 0.3132, 0.9514, 0.858], ["O", 0.1151, 0.6258, 0.4576], ["O", 0.569, 0.9865, 0.7294], ["O", 0.6115, 0.215, 0.9453], ["Ti", 0.7578, 0.7396, 0.8235], ["O", 0.6425, 0.8019, 0.6056], ["O", 0.3961, 0.649, 0.7501], ["O", 0.3499, 0.4151, 0.8606], ["O", 0.2327, 0.9793, 0.5553], ["O", 0.1636, 0.7577, 0.7327], ["O", 0.484, 0.7409, 0.5443], ["Ti", 0.4191, 0.8924, 0.9085], ["O", 0.2479, 0.7573, 0.503], ["O", 0.1876, 0.3571, 0.6855], ["O", 0.3892, 0.3577, 0.7718], ["O", 0.8132, 0.8082, 0.491], ["Ti", 0.9087, 0.8646, 0.5323], ["O", 0.8772, 0.9816, 0.8533], ["Ti", 0.8279, 0.5955, 0.7009], ["O", 0.8552, 0.0623, 0.9459], ["Ti", 0.0978, 0.7025, 0.6775], ["O", 0.5239, 0.5378, 0.8168], ["O", 0.6429, 0.6328, 0.9769], ["O", 0.2265, 0.1299, 0.6376], ["Ti", 0.8366, 0.4229, 0.5247], ["O", 0.1108, 0.6511, 0.9693], ["O", 0.2652, 0.6769, 0.6676], ["Ti", 0.1262, 0.6209, 0.9041], ["Ti", 0.3098, 0.351, 0.9166], ["O", 0.3546, 0.3416, 0.6063], ["O", 0.9419, 0.7243, 0.7174], ["O", 0.4065, 0.1961, 0.8911], ["Ti", 0.8527, 0.1399, 0.8325], ["O", 0.6714, 0.8572, 0.7862], ["O", 0.2189, 0.1281, 0.7408], ["O", 0.0928, 0.1135, 0.9792], ["O", 0.7749, 0.1158, 0.7713], ["Ti", 0.5796, 0.6032, 0.529], ["Ti", 0.9057, 0.1951, 0.603], ["Ti", 0.792, 0.2968, 0.7462], ["O", 0.318, 0.9314, 0.6864], ["O", 0.756, 0.5874, 0.8091], ["Ti", 0.6831, 0.4229, 0.8239], ["O", 0.75, 0.5455, 0.6511], ["Ti", 0.6363, 0.0346, 0.7874], ["Ti", 0.337, 0.7619, 0.7123], ["O", 0.4259, 0.9462, 0.4924], ["O", 0.9801, 0.5046, 0.5049], ["O", 0.3013, 0.0004, 0.937], ["O", 0.8536, 0.2882, 0.5586]]}, "definitions": "The barrier for holes is the channel's valence edge less the insulator's, and that for electrons is the insulator's conduction edge less the channel's. By our own rule, the glass's valence edge passes over one filled level for every 20 anions, which in oxides usually puts it 0.2 to 0.7 eV under the highest, and with nitrogen can put it further. Its conduction edge passes over up to as many empty levels that are spread over fewer than ten atoms.", "run_times": ["r²SCAN and HSE06 on the channel's crystal in our DFT code (8 atoms): 15 s on 16 vCPUs (AMD EPYC).", "melt, quench and vibrations of the glass with PET-MAD, 6 runs (102 atoms): 1,871 to 3,181 s each on 4 vCPUs (AMD EPYC).", "r²SCAN relaxation of the glass in our DFT code, 6 runs (102 atoms): 281 to 571 s each on 16 vCPUs (AMD EPYC, Intel Xeon).", "levels of the glass in our DFT code, once with HSE06 and twice with dielectric-dependent PBE0, 6 runs (102 atoms): 290 to 470 s each on 16 vCPUs (AMD EPYC, Intel Xeon).", "melt and quench of the insulator on the channel with PET-MAD, 10 runs (220 atoms): 668 to 1,738 s each on 16 vCPUs (AMD EPYC, Intel Xeon).", "r²SCAN relaxation of the stack in our DFT code, 10 runs (220 atoms): 208 to 366 s each on 16 vCPUs (Intel Xeon)."]}